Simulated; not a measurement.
{"formula": "Na2LiAsBr6", "space_group": "R3", "property": "effective masses", "method": {"name": "r²SCAN+rVV10 without spin–orbit coupling or phonons, as the bare bands' conductivity masses, averaged over each edge's carriers at 300 K", "program": "The DFT code and BoltzTraP2 26.3.1"}, "notes": ["A carrier's mass is the harmonic mean over directions.", "The distance to the next band is the least at one k-point, among the states within 0.1 eV of the edge.", "Coordinates of k are in the reciprocal axes of the conventional cell.", "The remaining notes are on the crystal's structure and ground state.", "The gap of a halide in r²SCAN+rVV10 is typically 25 to 35% too narrow, by our tests."], "caution": "Some of these results are doubtful; see the notes after them.", "values": {"electron_mass_mₑ": 4.1, "electron_masses_by_direction_mₑ": {"in the ab plane": 5.5, "along c": 2.8}, "electron_density_of_states_mass_mₑ": 11, "effective_density_of_conduction_states_at_300_K_per_cm3": 9.2e+20, "conduction_bottom_at": "zone-boundary point k = (0.5, 0, 0.5)", "distance_to_the_next_conduction_band_eV": 0.01, "hole_mass_mₑ": 5.6, "hole_masses_by_direction_mₑ": {"in the ab plane": 4.5, "along c": 12}, "hole_density_of_states_mass_mₑ": 13, "effective_density_of_valence_states_at_300_K_per_cm3": 1.2e+21, "valence_top_at": "near k = (0.01, 0.28, 1.22)", "distance_to_the_next_valence_band_eV": 0.44}, "structure": {"cell": {"a": 6.879, "c": 20.487}, "sites": [["Na", "3a", 0, 0, 0], ["Na", "3a", 0, 0, 0.4991], ["Li", "3a", 0, 0, 0.1702], ["As", "3a", 0, 0, 0.8259], ["Br", "9b", 0.0108, 0.3521, 0.4201], ["Br", "9b", 0.0107, 0.6476, 0.5713]], "relaxed_in": "r²SCAN+rVV10", "starting_structure": "a calculated one from the Alexandria database"}, "ground_state": {"method": "r²SCAN+rVV10", "program": "dft", "energy_above_hull_meV_per_atom": 37, "magnetic_order": "none"}, "notes_on_the_results": {"notes": ["HSE06 puts the conduction bottom at zone-boundary point k = (0, 0, 1.5), so the electrons' masses may differ from these."], "on_the_method": {"known_error": "We have no test on bands as narrow as its electrons' and holes', whose masses depend strongly on the functional, and whose real carriers often hop as small polarons."}}, "run_times": {"this_property": ["r²SCAN+rVV10 single point with band energies, 2 runs (10 atoms, 50 k-points): 10 s (bands at 2 k-points) and 16 s (bands at 36 k-points) on 4 vCPUs (Intel Xeon).", "r²SCAN+rVV10 single point with band energies, 4 runs (10 atoms, 50 k-points): from 19 s (bands at 271 k-points) to 27 s (bands at 264 k-points) on 16 vCPUs (Intel Xeon), summing to 89 s.", "BoltzTraP2, band interpolation and Boltzmann transport (10 atoms, 4 bands, 531 irreducible k-points): 6 s on 4 vCPUs (AMD EPYC).", "Together these used 26 vCPU-minutes."]}}